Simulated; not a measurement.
{"material": "amorphous SiO₂/largely crystalline HfO₂ with an oxide layer of 75% B and 25% Zr", "family": "dipole layers between amorphous silica and largely crystalline hafnia", "design": {"dopant": "B", "codopant": "Zr", "share": 25}, "added_cations_1e14_per_cm2": {"B": 5.44, "Zr": 1.81}, "method": "Learned potentials made this structure. NEP89 quenched the two films, and PET-MAD relaxed them, and then, with every mass set to 25 u, melted the middle of the stack at 5000 K, held it at 3200 K for 4.5 ps, cooled it to 1400 K in 9 ps and then to 100 K, and relaxed it. r²SCAN at 500 eV (PAW, Γ point, dipole correction) then relaxed it for up to 12 steps, towards 0.12 eV/Å. Atoms tagged 0 stayed where the potentials put them, and those tagged 2 moved as one body. The undoped stacks' and crystalline oxides' values were calculated beforehand in the DFT code, with the same PAW files. A threshold shift is the vacuum step of a blank, which is the same stack with a layer of HfO₂, less this stack's.", "check_against_measurements": "This method missed its check: for six elements, differences between mean shifts were 0.32 V off, where 0.25 was allowed and predicting no change gives 0.44. That supports a large change's direction, and not its size. The other quantities are unchecked. No measured shift was compared for B. No measured shift was compared for Zr.", "limits": "There is no silicon channel, gate metal or fixed charge, and the layer was put at the interface by hand. The potentials have no explicit long-range electrostatics. PET-MAD's energies favour large dipoles more than r²SCAN's do, so it probably exaggerates differences between layers. The slab's free faces can set its gap. The melt's height is fixed by an assumed volume for each oxide, which the added thickness mostly repeats.", "note": "This is one small glass. Its step scatters from glass to glass by 0.6 to 1.2 V, depending on the layer, so only the mean of many is a prediction. A state's shares are as the DFT code divides it among the atoms, and another division would give other shares.", "zero_of_the_shifts": "The blank only adds HfO₂ to HfO₂, which should shift nothing, yet its vacuum step lies 0.26 ± 0.05 V from that of the stack with no layer, for an unknown cause. So the zero of these shifts is unsure by about that much, and those from the blank were mostly more negative than the measured ones. This layer's mean shift is negative from the blank and positive from the stack with no layer, so the calculation doesn't show which way it moves a threshold.", "threshold_shift_of_all_cells_V": {"mean": -0.006, "standard_error": 0.083, "cells": 126, "mean_from_the_stack_with_no_layer": 0.252}, "r2SCAN": {"vacuum_step_hafnia_less_silica_eV": -1.65, "slab_gap_eV": 4.057, "highest_filled_state_shares": {"O": 0.96, "Si": 0.04, "Hf": 0.0, "B": 0.0, "Zr": 0.0}, "lowest_empty_state_shares": {"O": 0.36, "Si": 0.0, "Hf": 0.62, "B": 0.01, "Zr": 0.01}, "threshold_shift_V": 0.01, "largest_force_left_eV_per_angstrom": 0.1, "dopants": {"B": {"effective_coordination_number": 2.96, "oxygen_bond_angstrom": 1.369, "share_of_its_oxygens_on_Si": 0.0, "share_of_its_oxygens_on_Hf": 0.73}, "Zr": {"effective_coordination_number": 4.59, "oxygen_bond_angstrom": 2.035, "share_of_its_oxygens_on_Si": 0.1, "share_of_its_oxygens_on_Hf": 0.7}}, "Si_O_Si_bridges": 48, "oxygens_on_one_Si": 1, "O_O_bonds": 0}, "HSE06_on_that_structure": {"vacuum_step_hafnia_less_silica_eV": -1.732, "slab_gap_eV": 5.294}, "structure_from_the_learned_potentials": {"cell_angstrom": [10.5, 10.5, 29.0], "elements": "O O Si O Si O Si O O O O Si O Si O O Si O O O O O O Si O O O O Si O O O Si Si Si O O Si O O Si O Si O O Si Si O O Si O Si Si O Si Si O O O O O O O O O O O Si O O Si Si O O Hf Hf O O O Hf Hf O O O O Hf Hf O Hf O Hf Hf O O O O O O O Hf Hf O O O O O O O O O Hf Hf O O O Hf Hf O O Hf O Hf O O O O Hf O Hf Hf O Hf Hf O O O O O Hf O Hf O O O O B B B O O Zr O B O O B O Zr O O O B O O O", "tags": "000011001110110101010000001100001000010110110011101011110100011001001010111221221112122122212111212211112111122112121222212221112221122212121221111111111111111111111", "positions_angstrom": [[2.664, 7.051, 7.587], [5.564, 3.476, 8.059], [6.219, 0.589, 7.089], [2.446, 10.055, 8.999], [4.163, 4.055, 11.926], [8.622, 10.025, 9.93], [6.163, 3.412, 6.558], [1.375, 8.033, 5.554], [9.567, 0.583, 12.292], [6.627, 6.618, 10.206], [9.984, 8.182, 11.916], [8.824, 4.387, 7.376], [4.742, 5.637, 11.965], [6.024, 1.898, 13.491], [7.292, 1.156, 8.201], [0.582, 5.556, 11.364], [5.41, 6.345, 6.065], [4.044, 7.111, 9.928], [6.736, 7.254, 5.755], [0.442, 10.008, 10.467], [0.376, 8.959, 7.806], [8.032, 5.595, 8.056], [9.531, 3.603, 8.616], [0.558, 3.048, 8.638], [3.46, 4.846, 8.637], [6.916, 9.828, 6.354], [5.029, 3.084, 12.912], [6.245, 0.056, 10.461], [0.179, 8.973, 6.208], [4.008, 6.889, 5.371], [3.392, 2.081, 8.659], [5.607, 4.732, 5.741], [0.949, 3.967, 11.536], [7.649, 8.38, 6.546], [3.836, 6.4, 8.514], [9.908, 4.815, 6.236], [5.872, 1.86, 6.092], [9.516, 9.775, 11.291], [5.21, 6.528, 7.663], [1.2, 7.678, 9.925], [8.894, 2.056, 12.104], [7.77, 8.082, 8.157], [5.23, 6.921, 11.021], [9.204, 6.751, 9.988], [9.162, 8.438, 5.909], [3.307, 0.58, 8.036], [7.85, 6.784, 9.126], [1.131, 9.845, 15.266], [2.408, 1.301, 14.776], [0.934, 4.253, 6.13], [2.504, 3.966, 12.167], [4.21, 3.451, 8.922], [7.561, 0.731, 9.761], [5.779, 0.368, 12.916], [1.107, 9.189, 9.256], [6.296, 9.717, 11.874], [0.987, 2.714, 5.508], [4.563, 3.461, 10.483], [1.383, 4.032, 7.66], [1.86, 5.415, 5.497], [4.829, 0.07, 7.785], [1.128, 3.16, 10.13], [8.132, 2.007, 10.641], [2.594, 0.757, 6.581], [7.766, 3.491, 6.577], [7.652, 2.26, 13.214], [0.278, 0.039, 5.701], [2.464, 6.873, 5.967], [5.363, 8.367, 11.766], [0.528, 1.597, 7.89], [0.051, 6.989, 10.834], [1.073, 1.298, 6.36], [2.475, 10.489, 19.82], [2.327, 7.101, 20.1], [8.686, 5.49, 19.509], [2.484, 8.751, 23.209], [1.013, 8.754, 21.815], [4.965, 3.611, 19.795], [8.984, 8.762, 21.608], [2.486, 1.75, 23.208], [10.383, 5.756, 15.733], [5.019, 10.35, 20.053], [10.427, 6.759, 19.908], [1.338, 0.003, 23.629], [10.308, 0.262, 19.897], [2.485, 5.248, 23.206], [10.401, 3.501, 22.093], [7.832, 9.194, 12.236], [7.738, 5.253, 23.193], [3.783, 7.0, 23.578], [5.148, 7.002, 22.103], [1.022, 10.478, 18.313], [3.781, 0.001, 23.584], [2.566, 3.378, 19.223], [1.627, 5.589, 18.643], [0.624, 3.842, 16.209], [8.984, 1.752, 21.611], [7.921, 2.196, 17.387], [1.016, 5.25, 21.81], [5.145, 0.002, 22.105], [3.603, 5.334, 19.556], [10.4, 1.846, 17.876], [7.677, 3.637, 19.51], [10.185, 9.555, 17.111], [3.73, 8.756, 21.623], [3.914, 6.118, 17.57], [5.029, 6.624, 15.656], [6.648, 5.262, 14.623], [9.398, 9.04, 14.931], [6.26, 8.753, 21.809], [5.149, 3.501, 22.102], [8.649, 7.765, 13.727], [10.205, 3.494, 19.955], [6.262, 1.75, 21.816], [4.862, 6.972, 20.044], [10.403, 7.002, 22.091], [3.605, 8.762, 19.556], [9.035, 7.005, 23.561], [6.592, 10.5, 23.627], [7.737, 8.753, 23.194], [8.988, 5.254, 21.608], [6.651, 8.888, 19.442], [1.338, 3.502, 23.629], [9.033, 0.005, 23.571], [3.734, 1.749, 21.622], [2.545, 1.151, 17.588], [3.142, 7.85, 16.421], [7.654, 0.068, 19.253], [7.739, 1.751, 23.198], [10.4, 0.005, 22.096], [3.782, 3.497, 23.578], [3.651, 1.624, 19.388], [8.866, 1.639, 19.413], [6.262, 5.253, 21.808], [6.593, 3.505, 23.624], [1.34, 6.999, 23.624], [2.268, 8.736, 17.953], [9.032, 3.503, 23.564], [0.79, 3.739, 18.302], [3.734, 5.248, 21.622], [6.3, 3.189, 18.128], [1.016, 1.753, 21.814], [6.594, 7.004, 23.622], [5.129, 8.706, 18.165], [8.676, 4.185, 15.258], [5.01, 5.814, 16.81], [1.21, 6.556, 19.527], [7.861, 5.283, 15.237], [5.891, 4.867, 17.167], [10.118, 3.196, 12.222], [3.966, 0.892, 15.966], [9.98, 6.292, 13.87], [1.211, 0.692, 14.914], [10.492, 1.347, 14.898], [1.526, 6.888, 15.852], [6.1, 6.538, 14.705], [6.618, 7.56, 14.054], [9.478, 2.534, 16.05], [3.929, 9.484, 15.658], [9.681, 5.117, 17.821], [5.57, 1.773, 15.049], [10.368, 9.46, 15.781], [8.378, 6.456, 15.748], [4.968, 1.726, 17.822], [7.626, 7.126, 19.301]]}, "structure_after_r2SCAN": {"cell_angstrom": [10.5, 10.5, 29.0], "elements": "O O Si O Si O Si O O O O Si O Si O O Si O O O O O O Si O O O O Si O O O Si Si Si O O Si O O Si O Si O O Si Si O O Si O Si Si O Si Si O O O O O O O O O O O Si O O Si Si O O Hf Hf O O O Hf Hf O O O O Hf Hf O Hf O Hf Hf O O O O O O O Hf Hf O O O O O O O O O Hf Hf O O O Hf Hf O O Hf O Hf O O O O Hf O Hf Hf O Hf Hf O O O O O Hf O Hf O O O O B B B O O Zr O B O O B O Zr O O O B O O O", "tags": "000011001110110101010000001100001000010110110011101011110100011001001010111221221112122122212111212211112111122112121222212221112221122212121221111111111111111111111", "positions_angstrom": [[2.664, 7.051, 7.587], [5.564, 3.476, 8.059], [6.219, 0.589, 7.089], [2.446, 10.055, 8.999], [4.213, 4.111, 11.907], [8.642, 10.062, 9.894], [6.163, 3.412, 6.558], [1.375, 8.033, 5.554], [9.635, 0.65, 12.252], [6.649, 6.638, 10.199], [10.01, 8.243, 11.889], [8.824, 4.387, 7.376], [4.788, 5.687, 11.951], [6.131, 1.995, 13.445], [7.292, 1.156, 8.201], [0.606, 5.59, 11.345], [5.41, 6.345, 6.065], [4.062, 7.136, 9.919], [6.736, 7.254, 5.755], [0.45, 10.047, 10.433], [0.376, 8.959, 7.806], [8.032, 5.595, 8.056], [9.531, 3.603, 8.616], [0.558, 3.048, 8.638], [3.46, 4.846, 8.637], [6.916, 9.828, 6.354], [5.097, 3.156, 12.893], [6.277, 0.126, 10.476], [0.179, 8.973, 6.208], [4.008, 6.889, 5.371], [3.392, 2.081, 8.659], [5.607, 4.732, 5.741], [1.003, 4.013, 11.511], [7.649, 8.38, 6.546], [3.836, 6.4, 8.514], [9.908, 4.815, 6.236], [5.872, 1.86, 6.092], [9.532, 9.833, 11.257], [5.21, 6.528, 7.663], [1.215, 7.7, 9.918], [8.968, 2.119, 12.055], [7.77, 8.082, 8.157], [5.262, 6.97, 11.003], [9.218, 6.777, 9.988], [9.162, 8.438, 5.909], [3.307, 0.58, 8.036], [7.866, 6.788, 9.12], [1.333, 10.176, 15.496], [2.615, 1.552, 14.781], [0.934, 4.253, 6.13], [2.553, 4.03, 12.147], [4.21, 3.451, 8.922], [7.59, 0.773, 9.748], [5.856, 0.446, 12.933], [1.11, 9.201, 9.242], [6.348, 9.784, 11.883], [0.987, 2.714, 5.508], [4.586, 3.479, 10.478], [1.383, 4.032, 7.66], [1.86, 5.415, 5.497], [4.829, 0.07, 7.785], [1.156, 3.181, 10.119], [8.192, 2.052, 10.6], [2.594, 0.757, 6.581], [7.766, 3.491, 6.577], [7.736, 2.358, 13.152], [0.278, 0.039, 5.701], [2.464, 6.873, 5.967], [5.435, 8.417, 11.754], [0.528, 1.597, 7.89], [0.065, 7.024, 10.826], [1.073, 1.298, 6.36], [2.714, 10.813, 19.763], [2.596, 7.435, 20.042], [8.959, 5.833, 19.45], [2.757, 9.118, 23.147], [1.287, 9.121, 21.754], [5.226, 3.972, 19.749], [9.258, 9.129, 21.546], [2.759, 2.116, 23.146], [10.583, 6.02, 15.705], [5.269, 10.704, 19.992], [10.696, 7.103, 19.85], [1.612, 0.369, 23.568], [10.578, 0.622, 19.846], [2.758, 5.614, 23.144], [10.675, 3.867, 22.031], [7.91, 9.313, 12.219], [8.012, 5.619, 23.131], [4.056, 7.366, 23.517], [5.421, 7.368, 22.041], [1.263, 10.771, 18.257], [4.055, 0.367, 23.522], [2.827, 3.708, 19.165], [1.882, 5.895, 18.612], [0.83, 4.119, 16.134], [9.258, 2.118, 21.549], [8.173, 2.521, 17.374], [1.29, 5.616, 21.748], [5.419, 0.368, 22.044], [3.855, 5.665, 19.509], [10.652, 2.148, 17.806], [7.925, 4.008, 19.456], [10.303, 9.757, 17.216], [4.004, 9.122, 21.561], [4.136, 6.472, 17.547], [5.155, 6.867, 15.568], [6.82, 5.541, 14.545], [9.677, 9.242, 14.955], [6.533, 9.119, 21.748], [5.422, 3.867, 22.041], [8.822, 7.994, 13.769], [10.47, 3.852, 19.88], [6.536, 2.116, 21.754], [5.138, 7.342, 19.985], [10.677, 7.368, 22.03], [3.866, 9.096, 19.493], [9.308, 7.371, 23.499], [6.865, 10.866, 23.566], [8.01, 9.119, 23.133], [9.261, 5.62, 21.546], [6.91, 9.223, 19.379], [1.611, 3.868, 23.568], [9.307, 0.371, 23.51], [4.008, 2.115, 21.56], [2.787, 1.478, 17.56], [3.317, 8.139, 16.348], [7.904, 0.423, 19.261], [8.013, 2.117, 23.137], [10.673, 0.371, 22.034], [4.056, 3.864, 23.517], [3.902, 1.941, 19.341], [9.122, 1.977, 19.362], [6.536, 5.619, 21.747], [6.866, 3.872, 23.562], [1.614, 7.365, 23.562], [2.51, 9.03, 17.911], [9.306, 3.87, 23.502], [1.054, 4.047, 18.236], [4.007, 5.614, 21.561], [6.541, 3.527, 18.092], [1.289, 2.119, 21.752], [6.867, 7.37, 23.561], [5.386, 9.073, 18.106], [8.807, 4.421, 15.232], [5.183, 6.112, 16.748], [1.476, 6.886, 19.474], [8.026, 5.538, 15.18], [6.063, 5.16, 17.094], [10.178, 3.256, 12.205], [4.186, 1.131, 15.96], [10.149, 6.508, 13.845], [1.41, 0.971, 14.957], [10.686, 1.6, 14.831], [1.699, 7.179, 15.808], [6.253, 6.806, 14.657], [6.78, 7.86, 14.078], [9.697, 2.808, 15.995], [4.131, 9.736, 15.578], [9.948, 5.447, 17.753], [5.777, 1.947, 15.027], [10.545, 9.697, 15.894], [8.549, 6.709, 15.696], [5.228, 2.05, 17.799], [7.894, 7.46, 19.256]]}, "run_times": ["melt and quench of 2 cells with the learned potential PET-MAD, 64 runs (165 atoms): 2,003 to 8,393 s each on 4 vCPUs (AMD EPYC, Intel Xeon).", "r²SCAN relaxation, 128 runs (165 atoms): 113 to 844 s each on 16 vCPUs (AMD EPYC, Intel Xeon).", "HSE06 single point, 4 runs (165 atoms): 447 to 680 s each on 16 vCPUs (AMD EPYC, Intel Xeon)."]}